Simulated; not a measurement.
{"formula": "FeTa2S6", "space_group": "Cm", "property": "second-order optical susceptibility", "method": {"name": "r²SCAN perturbation theory to third order, for the electrons at low frequency with the ions held, on the structure from r²SCAN+rVV10", "program": "The DFT code, with our own scripts for the figures over directions", "known_error": "In our tests on CdTe, ZnGeP₂, GaAs and ZnO, whose gaps in r²SCAN are under 1.5 eV, the largest entries were 1.2, 1.2, 1.35 and 3.2 times those measured with infrared light (ZnO's by Zu et al., arXiv:2304.14532), and a smaller entry was far rougher."}, "notes": ["The response has local fields but no excitons, and keeps r²SCAN's own gap, which is about 1.4 eV on its k-mesh, though a mesh can miss the band edges.", "d is half of χ⁽²⁾, in Voigt's notation with x along a, y along b and z normal to both. Symmetry, and Kleinman's at low frequency, gives the entries that aren't listed, and all change sign in the inverted crystal.", "A powder's d is Kurtz and Perry's root mean square over orientations, which ignores phase matching. The largest d is a size, without its sign.", "The values leave out spin–orbit coupling.", "The remaining notes are on the crystal's structure and ground state.", "The gap in r²SCAN+rVV10 is typically 20 to 30% too narrow, by our tests."], "structure": {"cell": {"a": 5.59, "b": 9.678, "c": 6.384, "beta": 106.78}, "sites": [["Fe", "2a", 0, 0, 0], ["Ta", "4b", -0.0003, 0.3333, 0.0004], ["S", "2a", 0.6031, 0, 0.7535], ["S", "2a", 0.7646, 0, 0.2456], ["S", "4b", 0.0765, 0.1582, 0.754], ["S", "4b", 0.2392, 0.1582, 0.2468]], "relaxed_in": "r²SCAN+rVV10", "starting_structure": "a calculated one, made by putting other elements into a structure from the Materials Project or the Crystallography Open Database and relaxing it with the learned potential PET-OMat"}, "values": {"powder_d_pm_per_V": 52.9, "largest_d_with_pump_and_harmonic_polarised_alike_pm_per_V": 76.6, "light_polarised_for_that_d": "along a", "d_pm_per_V": {"d11": -76.6, "d12": 76.2, "d13": -6.38, "d33": 5.58, "d32": 3.45, "d31": -0.72}, "refractive_indices_for_light_polarised": {"along z": 2.497, "along b": 3.806, "along a": 3.81}, "miller_ratio_pm_per_V": 0.043}, "ground_state": {"method": "r²SCAN+rVV10", "program": "dft", "energy_above_hull_meV_per_atom": 42, "magnetic_order": "none"}, "notes_on_the_results": {"notes": ["Miller's ratio is the powder's d over the cube of the mean linear susceptibility. The run bounds its own numerical error at 0.01 pm/V in an entry of d."]}, "run_times": {"this_property": ["r²SCAN DFPT Raman tensors and χ⁽²⁾ with their ground state (9 atoms, 4×4×4 k-mesh, 180-point k-mesh for the density and further k-points of its own for the field's response): 8.3 min on 16 vCPUs (Intel Xeon)."]}}